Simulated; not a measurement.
{"material": "amorphous SiO₂/largely crystalline HfO₂ with an oxide layer of 75% Al and 25% Ce", "family": "dipole layers between amorphous silica and largely crystalline hafnia", "design": {"dopant": "Al", "codopant": "Ce", "share": 25}, "added_cations_1e14_per_cm2": {"Al": 5.44, "Ce": 1.81}, "method": "Learned potentials made this structure. NEP89 quenched the two films, and PET-MAD relaxed them, and then, with every mass set to 25 u, melted the middle of the stack at 5000 K, held it at 3200 K for 4.5 ps, cooled it to 1400 K in 9 ps and then to 100 K, and relaxed it. r²SCAN at 500 eV (PAW, Γ point, dipole correction) then relaxed it for up to 12 steps, towards 0.12 eV/Å. Atoms tagged 0 stayed where the potentials put them, and those tagged 2 moved as one body. The undoped stacks' and crystalline oxides' values were calculated beforehand in the DFT code, with the same PAW files. A threshold shift is the vacuum step of a blank, which is the same stack with a layer of HfO₂, less this stack's.", "check_against_measurements": "This method missed its check: for six elements, differences between mean shifts were 0.32 V off, where 0.25 was allowed and predicting no change gives 0.44. That supports a large change's direction, and not its size. The other quantities are unchecked. Measured with Al alone, in other stacks: +40 mV for each 10¹⁴/cm² (Suarez-Segovia et al., IEEE Electron Device Letters), and +0.12 V for 0.56 nm of its oxide (Zheng et al., IEEE Transactions on Electron Devices, 2022). No measured shift was compared for Ce.", "limits": "There is no silicon channel, gate metal or fixed charge, and the layer was put at the interface by hand. The potentials have no explicit long-range electrostatics. PET-MAD's energies favour large dipoles more than r²SCAN's do, so it probably exaggerates differences between layers. The slab's free faces can set its gap. The melt's height is fixed by an assumed volume for each oxide, which the added thickness mostly repeats.", "note": "This is one small glass. Its step scatters from glass to glass by 0.6 to 1.2 V, depending on the layer, so only the mean of many is a prediction. A state's shares are as the DFT code divides it among the atoms, and another division would give other shares.", "zero_of_the_shifts": "The blank only adds HfO₂ to HfO₂, which should shift nothing, yet its vacuum step lies 0.26 ± 0.05 V from that of the stack with no layer, for an unknown cause. So the zero of these shifts is unsure by about that much, and those from the blank were mostly more negative than the measured ones. This layer's mean shift is negative from the blank and positive from the stack with no layer, so the calculation doesn't show which way it moves a threshold.", "threshold_shift_of_all_cells_V": {"mean": -0.021, "standard_error": 0.073, "cells": 122, "mean_from_the_stack_with_no_layer": 0.248}, "r2SCAN": {"vacuum_step_hafnia_less_silica_eV": -0.898, "slab_gap_eV": 1.836, "highest_filled_state_shares": {"O": 0.95, "Si": 0.0, "Hf": 0.05, "Ce": 0.0, "Al": 0.0}, "lowest_empty_state_shares": {"O": 0.04, "Si": 0.0, "Hf": 0.0, "Ce": 0.96, "Al": 0.0}, "threshold_shift_V": -0.729, "largest_force_left_eV_per_angstrom": 0.089, "dopants": {"Al": {"effective_coordination_number": 4.13, "oxygen_bond_angstrom": 1.778, "share_of_its_oxygens_on_Si": 0.37, "share_of_its_oxygens_on_Hf": 0.68}, "Ce": {"effective_coordination_number": 4.02, "oxygen_bond_angstrom": 2.152, "share_of_its_oxygens_on_Si": 0.57, "share_of_its_oxygens_on_Hf": 0.43}}, "Si_O_Si_bridges": 42, "oxygens_on_one_Si": 12, "O_O_bonds": 0}, "structure_from_the_learned_potentials": {"cell_angstrom": [10.5, 10.5, 29.0], "elements": "O O O Si O Si Si Si O O O O O O Si O Si Si O O O O O O Si O Si O O Si Si Si O Si O O O Si Si O O O O O O O O Si O O O Si O Si O O O O O O Si O Si O Si O Si O Si O Si O O O O O O O Hf O O O O O O Hf Hf Hf O Hf O Hf O O Hf O O O O O O O O O O Hf O O Hf O O O O Hf O Hf Hf O O O O Hf O Hf O O Hf O O O Hf Hf O O Hf Hf Hf Hf O Hf Hf O O Hf O Ce O O Ce O O Al O O Al O Al Al O Al Al O O O O", "tags": "101000111111111001111000110001010101111100111011101011100000001001110000112112112122122211111222121211211222112211112222212112211111212222212221111111111111111111111", "positions_angstrom": [[5.573, 7.81, 11.579], [4.009, 0.845, 5.884], [1.469, 1.258, 12.235], [4.506, 9.771, 5.999], [3.148, 3.468, 6.351], [2.521, 4.906, 6.948], [3.374, 5.018, 9.907], [9.143, 2.938, 9.434], [4.841, 9.922, 12.638], [8.176, 5.59, 13.132], [9.861, 10.443, 11.612], [3.077, 9.503, 17.573], [2.174, 5.782, 10.656], [0.07, 0.582, 15.183], [6.693, 3.0, 11.399], [4.399, 2.02, 8.244], [7.486, 9.611, 6.19], [4.239, 2.22, 9.85], [0.115, 5.94, 14.138], [3.818, 1.064, 10.859], [7.323, 9.853, 11.906], [7.993, 0.663, 6.049], [10.472, 0.589, 6.433], [8.596, 8.468, 5.776], [5.827, 9.446, 11.475], [7.466, 6.319, 10.704], [9.773, 7.464, 6.332], [3.448, 8.718, 5.288], [9.188, 4.302, 8.461], [1.109, 7.192, 14.125], [3.411, 1.947, 6.946], [8.67, 6.434, 11.83], [0.634, 7.739, 5.442], [10.469, 1.447, 11.744], [2.069, 1.305, 7.604], [1.442, 7.49, 12.559], [10.1, 5.951, 11.234], [8.765, 9.298, 11.496], [9.818, 1.863, 14.611], [8.084, 3.26, 10.621], [2.666, 6.396, 6.24], [0.243, 10.16, 8.829], [8.846, 8.767, 9.959], [3.235, 3.454, 10.235], [9.617, 2.059, 13.011], [9.349, 5.873, 6.259], [5.719, 9.844, 9.917], [1.021, 6.771, 11.168], [0.891, 7.989, 10.127], [8.902, 1.745, 8.327], [5.742, 2.687, 10.177], [9.834, 4.478, 6.972], [4.798, 5.577, 10.427], [6.729, 5.011, 13.516], [10.362, 2.355, 10.382], [1.863, 9.152, 7.128], [10.144, 7.732, 7.908], [6.03, 9.548, 5.417], [9.42, 3.087, 6.167], [0.948, 4.583, 7.121], [9.185, 1.55, 6.727], [3.348, 5.159, 8.305], [5.914, 6.721, 10.389], [7.209, 9.273, 7.753], [2.166, 7.961, 6.013], [6.659, 1.895, 12.574], [10.273, 8.668, 9.197], [8.943, 7.947, 12.38], [1.078, 0.036, 7.489], [4.611, 9.432, 7.596], [5.838, 8.989, 8.551], [5.655, 7.423, 8.939], [0.197, 2.276, 18.184], [0.445, 9.99, 17.885], [1.713, 4.312, 23.66], [8.058, 2.865, 17.851], [10.229, 6.034, 18.436], [4.152, 0.803, 23.71], [2.35, 3.086, 15.89], [5.461, 2.097, 17.911], [1.748, 2.565, 21.703], [0.428, 0.735, 20.108], [1.712, 0.812, 23.657], [6.964, 7.806, 23.661], [5.579, 9.545, 18.011], [5.589, 4.306, 22.187], [0.341, 4.308, 22.185], [8.257, 6.055, 23.285], [8.484, 4.574, 19.729], [6.909, 2.323, 19.489], [4.491, 6.983, 16.513], [1.675, 6.303, 19.402], [0.294, 3.101, 15.087], [4.154, 4.305, 23.711], [5.589, 0.804, 22.188], [9.402, 0.808, 23.713], [8.246, 0.576, 19.129], [1.75, 9.556, 21.703], [8.119, 8.07, 19.062], [9.405, 4.307, 23.71], [3.722, 5.735, 18.915], [0.269, 7.706, 20.136], [9.72, 2.56, 21.895], [0.849, 4.3, 19.923], [2.835, 9.776, 14.445], [8.256, 9.554, 23.286], [9.726, 9.56, 21.897], [4.472, 2.554, 21.897], [6.835, 9.493, 19.557], [2.849, 8.014, 19.881], [6.999, 6.057, 21.701], [9.724, 6.057, 21.891], [2.95, 0.797, 19.596], [9.718, 4.081, 18.302], [5.554, 7.93, 20.008], [1.766, 2.38, 19.583], [8.254, 2.557, 23.287], [4.474, 9.554, 21.895], [7.0, 9.551, 21.704], [6.964, 4.309, 23.657], [1.714, 7.805, 23.654], [4.651, 4.079, 18.274], [1.75, 6.053, 21.698], [1.437, 9.897, 16.022], [6.26, 4.73, 17.038], [4.474, 6.054, 21.894], [0.338, 0.81, 22.187], [3.012, 2.964, 14.077], [2.85, 3.19, 18.118], [5.675, 3.914, 19.954], [1.856, 9.699, 19.458], [4.666, 0.467, 16.804], [9.406, 7.805, 23.707], [5.872, 0.77, 20.152], [0.341, 7.806, 22.182], [5.592, 7.804, 22.188], [3.005, 6.054, 23.283], [3.004, 2.556, 23.286], [4.154, 7.804, 23.711], [8.956, 6.566, 19.863], [3.005, 9.553, 23.285], [6.998, 2.555, 21.704], [6.961, 0.805, 23.657], [4.232, 7.889, 18.402], [5.352, 9.431, 15.508], [3.4, 1.185, 13.0], [2.59, 6.767, 14.733], [6.155, 4.33, 12.194], [4.395, 8.322, 14.263], [5.776, 6.1, 14.254], [5.349, 1.462, 15.148], [10.423, 4.826, 15.385], [6.783, 3.836, 14.671], [3.82, 4.598, 16.162], [7.579, 3.65, 16.349], [2.096, 7.154, 17.629], [6.725, 2.017, 14.289], [9.899, 0.71, 18.632], [0.595, 8.364, 15.086], [5.291, 5.56, 15.855], [2.689, 6.102, 16.382], [8.281, 2.021, 15.224], [2.724, 1.172, 16.305], [1.322, 4.871, 16.457], [9.011, 4.68, 16.371]]}, "structure_after_r2SCAN": {"cell_angstrom": [10.5, 10.5, 29.0], "elements": "O O O Si O Si Si Si O O O O O O Si O Si Si O O O O O O Si O Si O O Si Si Si O Si O O O Si Si O O O O O O O O Si O O O Si O Si O O O O O O Si O Si O Si O Si O Si O Si O O O O O O O Hf O O O O O O Hf Hf Hf O Hf O Hf O O Hf O O O O O O O O O O Hf O O Hf O O O O Hf O Hf Hf O O O O Hf O Hf O O Hf O O O Hf Hf O O Hf Hf Hf Hf O Hf Hf O O Hf O Ce O O Ce O O Al O O Al O Al Al O Al Al O O O O", "tags": "101000111111111001111000110001010101111100111011101011100000001001110000112112112122122211111222121211211222112211112222212112211111212222212221111111111111111111111", "positions_angstrom": [[5.611, 7.793, 11.564], [4.009, 0.845, 5.884], [1.452, 1.342, 12.282], [4.506, 9.771, 5.999], [3.148, 3.468, 6.351], [2.521, 4.906, 6.948], [3.416, 5.002, 9.905], [9.122, 2.941, 9.432], [4.892, 9.928, 12.621], [8.271, 5.526, 13.064], [9.888, 10.445, 11.645], [3.228, 9.506, 17.535], [2.254, 5.802, 10.677], [0.144, 0.573, 15.188], [6.695, 2.966, 11.432], [4.399, 2.02, 8.244], [7.486, 9.611, 6.19], [4.192, 2.161, 9.855], [0.239, 5.934, 14.115], [3.683, 0.986, 10.799], [7.355, 9.831, 11.897], [7.993, 0.663, 6.049], [10.472, 0.589, 6.433], [8.596, 8.468, 5.776], [5.862, 9.429, 11.461], [7.51, 6.318, 10.678], [9.773, 7.464, 6.332], [3.448, 8.718, 5.288], [9.188, 4.302, 8.461], [1.216, 7.198, 14.111], [3.411, 1.947, 6.946], [8.728, 6.425, 11.789], [0.634, 7.739, 5.442], [10.454, 1.469, 11.77], [2.069, 1.305, 7.604], [1.495, 7.526, 12.539], [10.164, 5.968, 11.192], [8.806, 9.289, 11.508], [9.912, 1.878, 14.638], [8.028, 3.275, 10.574], [2.666, 6.396, 6.24], [0.243, 10.16, 8.829], [8.887, 8.755, 9.974], [3.246, 3.442, 10.234], [9.62, 2.074, 13.048], [9.349, 5.873, 6.259], [5.733, 9.847, 9.914], [1.086, 6.789, 11.154], [0.953, 7.996, 10.098], [8.902, 1.745, 8.327], [5.69, 2.548, 10.289], [9.834, 4.478, 6.972], [4.866, 5.528, 10.394], [6.819, 5.001, 13.495], [10.321, 2.368, 10.407], [1.863, 9.152, 7.128], [10.144, 7.732, 7.908], [6.03, 9.548, 5.417], [9.42, 3.087, 6.167], [0.948, 4.583, 7.121], [9.185, 1.55, 6.727], [3.348, 5.159, 8.305], [5.95, 6.703, 10.373], [7.209, 9.273, 7.753], [2.166, 7.961, 6.013], [6.763, 1.888, 12.625], [10.303, 8.661, 9.198], [8.974, 7.928, 12.381], [1.078, 0.036, 7.489], [4.611, 9.432, 7.596], [5.838, 8.989, 8.551], [5.655, 7.423, 8.939], [0.374, 2.297, 18.164], [0.595, 10.001, 17.883], [1.924, 4.339, 23.644], [8.227, 2.917, 17.868], [10.41, 6.062, 18.426], [4.363, 0.83, 23.694], [2.506, 3.1, 15.873], [5.623, 2.14, 17.925], [1.959, 2.592, 21.688], [0.613, 0.766, 20.09], [1.923, 0.838, 23.641], [7.176, 7.833, 23.645], [5.747, 9.578, 17.997], [5.8, 4.333, 22.171], [0.552, 4.335, 22.169], [8.469, 6.082, 23.269], [8.697, 4.603, 19.747], [7.089, 2.348, 19.492], [4.644, 7.007, 16.468], [1.864, 6.322, 19.373], [0.436, 3.093, 15.072], [4.366, 4.332, 23.695], [5.8, 0.831, 22.172], [9.613, 0.834, 23.697], [8.428, 0.612, 19.127], [1.961, 9.583, 21.687], [8.31, 8.1, 19.059], [9.616, 4.334, 23.695], [3.887, 5.756, 18.878], [0.47, 7.743, 20.119], [9.932, 2.586, 21.879], [1.054, 4.319, 19.898], [2.898, 9.768, 14.388], [8.467, 9.581, 23.27], [9.937, 9.587, 21.881], [4.684, 2.581, 21.882], [7.015, 9.52, 19.537], [3.039, 8.035, 19.848], [7.21, 6.084, 21.686], [9.935, 6.084, 21.876], [3.122, 0.804, 19.524], [9.904, 4.119, 18.297], [5.741, 7.962, 19.984], [1.953, 2.398, 19.557], [8.466, 2.583, 23.272], [4.685, 9.58, 21.879], [7.212, 9.578, 21.688], [7.175, 4.336, 23.642], [1.925, 7.832, 23.638], [4.839, 4.099, 18.259], [1.961, 6.08, 21.683], [1.543, 9.905, 16.014], [6.427, 4.785, 17.035], [4.686, 6.081, 21.879], [0.549, 0.837, 22.172], [3.157, 2.945, 14.061], [3.033, 3.199, 18.083], [5.852, 3.95, 19.94], [2.016, 9.703, 19.442], [4.78, 0.505, 16.856], [9.617, 7.832, 23.691], [6.058, 0.792, 20.139], [0.552, 7.833, 22.167], [5.804, 7.831, 22.172], [3.216, 6.081, 23.267], [3.215, 2.583, 23.27], [4.365, 7.831, 23.695], [9.148, 6.602, 19.862], [3.217, 9.58, 23.269], [7.209, 2.582, 21.689], [7.172, 0.832, 23.642], [4.412, 7.913, 18.378], [5.403, 9.494, 15.507], [3.39, 1.132, 12.982], [2.711, 6.784, 14.698], [6.162, 4.309, 12.216], [4.51, 8.332, 14.263], [5.914, 6.132, 14.228], [5.482, 1.509, 15.234], [10.576, 4.822, 15.368], [6.9, 3.865, 14.682], [3.985, 4.617, 16.124], [7.736, 3.684, 16.365], [2.26, 7.166, 17.596], [6.83, 2.038, 14.336], [10.075, 0.739, 18.622], [0.708, 8.36, 15.088], [5.451, 5.579, 15.832], [2.849, 6.112, 16.351], [8.389, 2.059, 15.28], [2.826, 1.169, 16.256], [1.481, 4.884, 16.427], [9.174, 4.699, 16.361]]}, "run_times": ["melt and quench of 2 cells with the learned potential PET-MAD, 64 runs (165 atoms): 2,062 to 5,563 s each on 4 vCPUs (AMD EPYC, Intel Xeon).", "r²SCAN relaxation, 128 runs (165 atoms): 349 to 7,947 s each on 16 vCPUs (AMD EPYC, Intel Xeon).", "HSE06 single point, 4 runs (165 atoms): 695 to 924 s each on 16 vCPUs (AMD EPYC)."]}